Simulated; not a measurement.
{"formula": "C5H9NO2", "space_group": "P2_12_12_1", "property": "Bader charges", "method": {"name": "r²SCAN+rVV10, with Bader's analysis of the density", "program": "our DFT code", "known_error": "In our tests on over 100 crystals, our DFT code's and VASP's mean charges of an element differed by 0.01 e in the median, and by about 0.3 e at most, in perchlorates, where our DFT code's match a calculation with all the electrons."}, "notes": ["Sites are numbered by element in the order of the structure's list, and are given only where an element's atoms differ by 0.05 e or more.", "A Bader charge is not an oxidation state: in a salt it's usually smaller, and in an alloy it also counts how the atoms share the space.", "Our own script averages the atoms' charges, and gives any maximum of the density on a bond between two like atoms of a non-metal or metalloid to those atoms.", "The remaining notes are on the crystal's structure and ground state.", "In a crystal of molecules, the gap in r²SCAN+rVV10 was typically 35 to 45% narrower than by G₀W₀ in our tests."], "structure": {"cell": {"a": 5.252, "b": 8.796, "c": 11.253}, "sites": [["C", "4a", 0.1225, 0.014, 0.2799], ["C", "4a", 0.1449, 0.5582, 0.983], ["C", "4a", 0.1584, 0.5473, 0.1943], ["C", "4a", 0.2055, 0.5849, 0.5146], ["C", "4a", 0.1857, 0.6591, 0.0915], ["H", "4a", -0.0063, 0.0756, 1.0123], ["H", "4a", 0.0564, 0.0313, 0.5294], ["H", "4a", 0.0524, 0.7531, 0.0997], ["H", "4a", 0.0196, 0.5976, 0.6784], ["H", "4a", 0.1213, 0.2948, 0.5931], ["H", "4a", 0.2012, 0.3093, 0.1779], ["H", "4a", 0.2171, 0.3105, 0.9778], ["H", "4a", 0.2437, 0.4116, 0.7731], ["H", "4a", 0.2121, 0.6105, 0.901], ["O", "4a", 0.2072, 0.8867, 0.313], ["O", "4a", 0.2511, 0.8824, 0.7315], ["N", "4a", 0.2105, 0.592, 0.6486]], "relaxed_in": "r²SCAN+rVV10", "starting_structure": "a measured one from the Crystallography Open Database"}, "values": {"mean_charges_e": {"C": 0.46, "H": 0.15, "O": -1.28, "N": -1.12}, "charges_of_unlike_sites_e": {"C1": 1.75, "C2": 0.01, "C3": 0.27, "C4": 0.25, "C5": 0.02, "H1": 0.05, "H2": 0.03, "H3": 0.03, "H4": 0.53, "H5": 0.03, "H6": 0.52, "H7": 0.07, "H8": 0.1, "H9": 0.02}, "mean_basin_volumes_Å3": {"C": 7.3, "H": 5.3, "O": 17.4, "N": 10.6}}, "ground_state": {"method": "r²SCAN+rVV10", "program": "our DFT code", "energy_above_hull_meV_per_atom": 113, "magnetic_order": "none"}, "run_times": {"this_property": ["Our DFT code, r²SCAN+rVV10 single point with Bader charges (68 atoms, 90 k-points): 22 s on 16 vCPUs (AMD EPYC)."]}}